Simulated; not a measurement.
{"formula": "ScSb3Te6", "space_group": "R-3m", "property": "point defect", "of": {"defect": "Te on Sb's site"}, "method": {"name": "HSE06 supercell at one k-point, with the atoms relaxed from where r²SCAN+rVV10 left them after a search in PBEsol, and corrected for its size, with r²SCAN+rVV10's changes of energy in a larger supercell of 120 atoms", "program": "VASP 6.6.1, with our DFT code for the band gap and the permittivities, and pydefect 0.10.1 for the correction", "known_error": "This sort of defect wasn't checked systematically, but donors' levels deeper than 0.1 eV were 0.3 eV from measured ones on average, and anion vacancies' 0.5 eV; those tests had no larger supercell and no relaxation in the hybrid."}, "notes": ["Charges from +1 to −1 were calculated, in a supercell of 60 atoms whose images lie 11.5 Å apart. There, at one mean-value k-point, away from Γ, VASP relaxed 17 defect structures with PBEsol, and then, with r²SCAN+rVV10, the best at each charge that the defect held. A relaxation stops, often at its first step in the second functional, once it is predicted to gain under 4 meV more in the first or 8 meV in the second, and that gain is counted. One that runs out of steps may have up to 50 meV left. The size correction (after Kumagai and Oba) uses a static permittivity of 17 to 76 by axis.", "Only the nearest neighbours are listed, so longer bonds may be left out.", "The remaining notes are on the crystal's structure and ground state.", "Without spin–orbit coupling, a narrow gap in r²SCAN+rVV10 of a compound of Sb, Te, Hg or Tl can be too wide as well as too narrow."], "structure": {"cell": {"a": 8.486, "c": 31.159}, "sites": [["Sc", "6c", 0, 0, 0.3897], ["Sb", "18h", 0.166, 0.834, 0.9348], ["Te", "3a", 0, 0, 0], ["Te", "6c", 0, 0, 0.2133], ["Te", "9e", 0.5, 0, 0], ["Te", "18h", 0.1575, 0.8425, 0.5524]], "relaxed_in": "r²SCAN+rVV10", "starting_structure": "an ordered model of a disordered alloy, made by putting other elements into a structure from the Materials Project or the Crystallography Open Database and relaxing it with the learned potential PET-OMat"}, "values": {"host_band_gap_eV": 1.02, "stable_charges": [1, -1], "transition_levels": [{"charges": "+1/-1", "above_valence_band_eV": 0.57, "below_conduction_band_eV": 0.45}]}, "ground_state": {"method": "r²SCAN+rVV10", "program": "our DFT code", "energy_above_hull_meV_per_atom": 8, "magnetic_order": "none"}, "notes_on_the_results": {"notes": ["VASP then relaxed the perfect cell and three of the defect's structures in HSE06, on the same lattice but without dispersion forces. The perfect cell's atoms moved by up to 0.07 Å, which gained 0.12 eV, and the defect's structures were given the same moves beforehand. The valence-band top is the perfect cell's highest level, moved by r²SCAN's step from its k-point to the true top. The gap of 1.02 eV is HSE06's by our DFT code on r²SCAN's structure, plus the 0.04 eV by which relaxing widened it at the cell's k-point. These values leave out spin–orbit coupling, which narrows the ground state's gap by 0.08 eV.", "With r²SCAN+rVV10, VASP also relaxed the states that are stable or nearly so in a larger supercell, of 120 atoms whose images lie 16.6 Å apart, and corrected them likewise. That changed their energies by +0.03 eV at +1, −0.02 eV at 0 and +0.02 eV at −1. HSE06 wasn't run in that cell, and its energies at those charges are given the same changes.", "As the Fermi level rises through the gap, the defect's charge goes from +1 to −1. (+1/−1) lies 0.57 eV above the valence-band top and 0.45 eV below the conduction-band bottom. It takes more than one electron at once (negative U), and there the charge 0 lies 0.13 eV higher.", "Counting from the valence-band top, the study from r²SCAN+rVV10's energies, in HSE06's gap of 0.98 eV on r²SCAN's structure, has (+1/−1) at 0.57 eV.", "At a charge of +1, it has 6 Te at 2.90 to 3.14 Å, where Sb had 6 Te at 2.92 to 3.17 Å. At a charge of −1, it has 3 Te at 2.83 to 2.95 Å, where Sb had 6 Te at 2.92 to 3.17 Å (of which 3 Te are now 4.15 Å away), and lies 1.4 Å off the site.", "The defect's own relaxation in HSE06 gained 0.01 eV at +1, 0.06 eV at 0 and 0.02 eV at −1.", "The following capture's numbers are only for information, and aren't settled, since one of its two states isn't counted as stable. At a charge of 0 the defect can capture an electron from the conduction-band bottom, which frees 0.58 eV. The atoms then move, by 12.6 amu^½ Å in mass-weighted distance, and give 0.45 eV to phonons, so the emission peaks at 0.13 eV. Of that relaxation, 0.04 eV is the correction for the cell's size, mostly for the ions' polarisation beyond it. The motion and its forces are only those within the cell. By the forces that set off that motion, the phonons' mean energy is 9 meV, and so the Huang–Rhys factor is 50. That makes the band 0.15 eV wide at half its height in the cold, and 0.36 eV at 300 K. The two states' parabolas cross 0.01 eV up, which is the classical barrier to capture without light. Any error in HSE06's gap passes into these energies. This capture is at the level (0/−1), 0.44 eV above the valence-band top and 0.58 eV below the conduction-band bottom. That isn't among the levels above, since the state at a charge of 0 misses being stable by 0.13 eV where it comes nearest. In that state, with one unpaired electron and 63% of the atoms' spin on two Te, it has 3 Te at 2.80 to 3.24 Å, where Sb had 6 Te at 2.92 to 3.17 Å (of which 3 Te are now 3.42 Å away), and lies 0.4 Å off the site."]}, "run_times": {"this_property": ["Our DFT code, r²SCAN single point (20 atoms, 16 k-points): 10 s on 4 vCPUs (AMD EPYC).", "Our DFT code, r²SCAN single point (20 atoms, 108 k-points): 12 s on 16 vCPUs (AMD EPYC).", "Our DFT code, r²SCAN single point with band energies, 2 runs (20 atoms, 49 k-points): 12 s (bands at 19 k-points) and 15 s (bands at 39 k-points) on 16 vCPUs (AMD EPYC).", "Our DFT code, r²SCAN single point with band energies (20 atoms, 36 k-points, bands at 4 k-points): 14 s on 4 vCPUs (AMD EPYC).", "Our DFT code, HSE06 single point with band energies (20 atoms, 25 k-points, bands at 4 k-points): 2.4 min on 32 vCPUs (AMD EPYC).", "Our DFT code, r²SCAN DFPT Γ-point phonons, permittivity and Born charges with their ground state (20 atoms, 49 k-points, 196-point k-mesh for the density and further k-points of its own for the field's response): 9.3 min on 16 vCPUs (AMD EPYC).", "pydefect, finite-size charge corrections, 22 runs: 2 to 3 s each on 4 vCPUs, summing to 53 s.", "Its runs, timed or not, include those on the perfect crystal, and the semilocal search for the defect's structures."]}}